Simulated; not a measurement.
{"formula": "ZnGa2Te2Se2", "space_group": "C2", "property": "Bader charges", "method": {"name": "r²SCAN+rVV10, with Bader's analysis of the density", "program": "our DFT code", "known_error": "In our tests on over 100 crystals, our DFT code's and VASP's mean charges of an element differed by 0.01 e in the median, and by about 0.3 e at most, in perchlorates, where our DFT code's match a calculation with all the electrons."}, "notes": ["A Bader charge is not an oxidation state: in a salt it's usually smaller, and in an alloy it also counts how the atoms share the space.", "Our own script averages the atoms' charges, and gives any maximum of the density on a bond between two like atoms of a non-metal or metalloid to those atoms.", "The values leave out spin–orbit coupling.", "The remaining notes are on the crystal's structure and ground state.", "The gap in r²SCAN+rVV10 is typically 20 to 30% too narrow, by our tests.", "With spin–orbit coupling a gap in r²SCAN+rVV10 is usually too narrow, so it needn't be nearer the real one than the gap without."], "structure": {"cell": {"a": 8.067, "b": 11.244, "c": 5.777, "beta": 133.87}, "sites": [["Zn", "2a", 0, 0, 0], ["Ga", "2a", 0, 0.5021, 0], ["Ga", "2b", 0, 0.266, 0.5], ["Te", "4c", 0.2274, 0.6418, 0.4989], ["Se", "4c", 0.2484, 0.375, 0.0052]], "relaxed_in": "r²SCAN+rVV10", "starting_structure": "a calculated one, made by putting other elements into a structure from the Materials Project or the Crystallography Open Database and relaxing it with the learned potential PET-OMat"}, "values": {"mean_charges_e": {"Zn": 0.69, "Ga": 0.88, "Te": -0.47, "Se": -0.75}, "mean_basin_volumes_Å3": {"Zn": 16.0, "Ga": 16.2, "Te": 38.0, "Se": 32.3}}, "ground_state": {"method": "r²SCAN+rVV10", "program": "our DFT code", "energy_above_hull_meV_per_atom": 20, "magnetic_order": "none"}, "run_times": {"this_property": ["Our DFT code, r²SCAN+rVV10 single point with Bader charges (7 atoms, 200 k-points): 46 s on 4 vCPUs (AMD EPYC)."]}}